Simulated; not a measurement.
{"formula": "SrPdPuO6", "space_group": "P-31c", "property": "magnetic ground state among collinear orders", "method": {"name": "r²SCAN", "program": "dft", "known_error": "On compounds of Ce, Yb and the actinides in our tests, it told rightly whether a magnet has a net moment or is an antiferromagnet in 29 of 41, and gave moments to 30 of 43 that have no magnetic order."}, "notes": ["The moments are spins alone, and a site's is that within a sphere whose radius is about 0.4 of its atom's shortest bond.", "The values with spin–orbit coupling rest on a further run, with no atom moved and the spins started along c. All the others leave it out. A small change in an actinide's spin doesn't show that the coupling matters little.", "A partly filled 5f shell has several states in r²SCAN, and a calculation can end in one that is up to 0.1 eV per atom above the lowest, with another gap and another ranking of the magnetic orders.", "The moments on plutonium are the spins alone, without the orbital moment, which opposes the spin and is usually as large or larger. The real moments on plutonium, and their order, may be quite different, or they may vanish.", "r²SCAN puts the filled 5f levels of plutonium too high and the empty ones too low, so the real gap may be much wider than r²SCAN's, as it was by 1.5 to 2 eV in our tests of three dioxides.", "The nearest spins form triangles, whose three spins can't all be opposed. So a non-collinear order, which this search leaves out, may be lower."], "caution": "Some of these results are doubtful; see the notes after them.", "structure": {"cell": {"a": 5.312, "c": 10.962}, "sites": [["Sr", "2b", 0, 0, 0], ["Pd", "2c", "1/3", "2/3", 0.25], ["Pu", "2d", "2/3", "1/3", 0.25], ["O", "12i", -0.0077, 0.3582, 0.6477]], "relaxed_in": "r²SCAN", "starting_structure": "a calculated one from the Alexandria database"}, "values": {"magnetic_order": "antiferromagnetic", "kind_of_order_is_decided_in_this_method": false, "net_moment_μB_per_formula_unit": 0.0, "site_moments_μB": {"Pu": [2.04, -2.04], "O": [0.08, -0.08]}, "with_spin_orbit": {"sizes_of_spin_moments_μB": {"Pu": 1.86}}, "without_it_on_the_same_k_points": {"sizes_of_spin_moments_μB": {"Pu": 2.04}}, "list_of_orders_from_another_structure_or_filling": [{"order": "spins opposed in 2/3 of the Pu–Pu pairs at 5.31 Å and 1/3 at 6.28 Å", "energy_meV_per_magnetic_atom": -159}, {"order": "the ground state's order (spins opposed in 2/3 of the Pu–Pu pairs at 5.31 Å and half at 6.28 Å)", "energy_meV_per_magnetic_atom": -158}, {"order": "spins opposed in 2/3 of the Pu–Pu pairs at 5.31 Å and 2/3 at 6.28 Å", "energy_meV_per_magnetic_atom": -158}, {"order": "parallel spins", "energy_meV_per_magnetic_atom": 0}]}, "ground_state": {"method": "r²SCAN", "program": "dft", "energy_above_hull_meV_per_atom": 69}, "notes_on_the_results": {"notes": ["By their coarse meshes of k-points, the list's energies can be several meV off.", "The magnetic order is undecided, since the lowest states are too close to rank with confidence. One of them has a net moment of 2.0 μB per formula unit, and the values are for another. Spins are opposed in 2/3 of the Pu–Pu pairs at 5.31 Å and in half at 6.28 Å.", "This is the lowest state found from nine collinear starts. The list's distances and energies, per Pu, are from rougher runs with fewer k-points, on the structure to which parallel spins first relaxed. With the two compared states relaxed and with the full k-points, this state lies 0.7 meV per Pu below parallel spins. The order that is lowest in the list has no final run to set against this one, so the pattern of the opposed spins is in doubt. The list leaves out further states, from +0.5 up. In the list, the state at 0 is a metal.", "Parallel spins gain 182 meV per Pu on leaving the crystal's symmetry, under which the electrons share a degenerate level's orbitals equally. That comes from filling some of those orbitals rather than others, together with the distortion, and mostly from the filling if the atoms hardly move. The comparison of the orders allows for it.", "Spin–orbit coupling, which the search of orders leaves out, splits an f shell's levels by itself, so the real crystal may gain nothing by distorting.", "In its magnetic order, a distortion strains the crystal by up to 0.2% and shifts atoms by up to 0.03 Å, which is averaged out in the structure that is given. Before that averaging, Pu has 6 O (2 at 2.05, 2 at 2.06 and 2 at 2.08 Å).", "The list is from before parallel spins gained 182 meV per Pu, so its differences hold much of that gain, and aren't couplings of the spins."]}}